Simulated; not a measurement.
{"formula": "Ba2YGaTe5", "space_group": "Cmc2_1", "property": "the band gap in LAK, TASK, mTASK or HLE17, semilocal stand-ins for a hybrid", "method": {"name": "a meta-GGA made for gaps, starting from the crystal as relaxed in r²SCAN+rVV10", "program": "VASP 6.6.1", "settings": {"functional": "TASK"}, "run_in": "TASK", "in_general": "Each meta-GGA is self-consistent on the ground state's structure and magnetic order, without spin–orbit coupling. Against measured gaps, our mean signed errors for s–p semiconductors and for insulators over 4.5 eV were: TASK +0.1 and −0.5 eV, mTASK +0.4 and +0.5, LAK −0.2 and −2.4, HLE17 −0.3 and −1.7, and r²SCAN −0.6 and −2.5. All were low for oxides with empty d shells, and TASK averaged −0.7 in oxides and fluorides. VASP gives the levels, and our own scripts find the band edges. Any check in GPAW calls Libxc through a wrapper of our own for LAK and HLE17, and makes some of its PAW files afresh."}, "structure": {"cell": {"a": 4.467, "b": 20.16, "c": 14.149}, "sites": [["Ba", "4a", 0, 0.1215, 0], ["Ba", "4a", 0, 0.1268, 0.3612], ["Y", "4a", 0, 0.204, 0.6625], ["Ga", "4a", 0, 0.4405, 0.2609], ["Te", "4a", 0, 0.0439, 0.653], ["Te", "4a", 0, 0.2969, 0.0175], ["Te", "4a", 0, 0.3126, 0.3168], ["Te", "4a", 0, 0.3518, 0.6795], ["Te", "4a", 0, 0.4984, 0.9207]], "relaxed_in": "r²SCAN+rVV10", "starting_structure": "a measured one from the Crystallography Open Database"}, "values": {"band_gap_in_TASK_in_eV": 1.18, "excess_of_the_least_direct_gap_over_the_band_gap_in_TASK_in_eV": 0}, "notes_on_the_results": {"notes": ["Band gap in TASK, by VASP, on the structure that r²SCAN+rVV10 gave: 1.18 eV, direct, at Γ.", "Band gap in r²SCAN+rVV10 itself, by our DFT code in the ground state: 0.70 eV, direct, at Γ."]}, "run_times": {"this_calculation": ["VASP, TASK ground state and band-edge search (18 atoms, 40 k-points): 14 min on 16 vCPUs (AMD EPYC)."]}}